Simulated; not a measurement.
{"formula": "BaSrPd2As4", "space_group": "Amm2", "property": "relaxed structure and formation energy", "method": {"name": "r²SCAN", "program": "dft", "known_error": "On compounds other than oxides and halides in our tests, it missed measured formation enthalpies by 0.06 eV per atom and volumes by 1.6% on average. Its competing phases and elements may have used any of our builds. Put on one zero, their energies agreed within 0.13 meV per atom in nine of ten, but about one magnetic run in fifty ended in another state."}, "notes": ["A learned potential took the relaxation's first steps, and DFT finished it. No distortion of lower symmetry was looked for, except any that an order of spins or orbitals brings, so the crystal may be unstable against one.", "The hull is built from a list of measured and predicted phases of these elements, in the same method. Most of those were relaxed by a learned potential and then loosely by DFT, which in a few left the potential's cell as it was.", "In our tests the cohesive energies of 22 transition metals missed by 0.4 eV per atom on average, and a compound carries its elements' errors in proportion.", "The states at the Fermi level are averaged over about 0.1 eV.", "A label such as Pd1 counts that element's sites, in the structure's order.", "Our list of phases has no other structure of this formula, so none was compared."], "values": {"formation_energy_eV_per_atom": -0.896, "energy_above_hull_meV_per_atom": 8, "cohesive_energy_eV_per_atom": 3.84, "band_gap_eV": 0.0, "states_at_fermi_level_per_eV_per_atom": 0.3, "unenhanced_sommerfeld_coefficient_mJ_per_K2_per_mol_of_atoms": 0.7, "density_g_per_cm3": 6.69, "volume_Å3_per_atom": 22.9, "magnetic_order": "none", "dimensions_of_bonding": 3, "is_polar": true, "nearest_neighbours_Å": {"Pd–As": 2.5, "Sr–As": 3.32, "Ba–As": 3.38}, "neighbours": {"Ba": "10 As at 3.38 to 3.49 Å", "Sr": "10 As at 3.32 to 3.47 Å", "Pd1": "5 As (1 at 2.50, 2 at 2.54 and 2 at 2.57 Å) [PdAs₅ square pyramid]", "Pd2": "5 As (2 at 2.56, 2 at 2.58 and 1 at 2.60 Å) [distorted PdAs₅ square pyramid]", "As1 and As4": "4 Pd at 2.54 to 2.58 Å, 2 Sr at 3.32 to 3.36 Å and 2 Ba at 3.40 to 3.44 Å", "As2": "1 Pd at 2.50 Å, 2 As at 2.63 Å, 2 Ba at 3.38 Å and 4 Sr at 3.47 Å", "As3": "1 Pd at 2.60 Å, 2 As at 2.63 Å, 2 Sr at 3.35 Å and 4 Ba at 3.49 Å"}, "shortest_distances_of_other_pairs_Å": {"Sr–Pd": 3.53, "Ba–Pd": 3.55, "Pd–Pd": 3.95}, "lowest_mixture_of_other_formulas": [{"formula": "BaPdAs2", "space_group": "Cmcm", "share_of_atoms": 0.424, "formation_energy_eV_per_atom": -0.924, "structure_is_from": "the Materials Project"}, {"formula": "BaPd4As6", "space_group": "C2/c", "share_of_atoms": 0.208, "formation_energy_eV_per_atom": -0.605, "structure_is_by_analogy": true}, {"formula": "Sr3As4", "space_group": "Fdd2", "share_of_atoms": 0.186, "formation_energy_eV_per_atom": -1.151, "structure_is_from": "the Materials Project"}, {"formula": "Sr2Pd3As3", "space_group": "Immm", "share_of_atoms": 0.182, "formation_energy_eV_per_atom": -0.951, "structure_is_by_analogy": true}], "energy_above_that_mixture_meV_per_atom": 8}, "structure": {"cell": {"a": 4.622, "b": 4.623, "c": 17.142}, "sites": [["Ba", "2a", 0, 0, 0], ["Sr", "2b", 0.5, 0, 0.2124], ["Pd", "2a", 0, 0, 0.7896], ["Pd", "2b", 0.5, 0, 0.4186], ["As", "2a", 0, 0, 0.3548], ["As", "2a", 0, 0, 0.6436], ["As", "2b", 0.5, 0, 0.5705], ["As", "2b", 0.5, 0, 0.8517]], "relaxed_in": "r²SCAN", "before_relaxation": {"source": "a calculated one from the Open Quantum Materials Database", "space_group": "Amm2", "cell": {"a": 4.643, "b": 4.636, "c": 17.309}, "sites": [["Ba", "2a", 0, 0, 0], ["Sr", "2b", 0.5, 0, 0.2112], ["Pd", "2a", 0, 0, 0.7876], ["Pd", "2b", 0.5, 0, 0.4195], ["As", "2a", 0, 0, 0.353], ["As", "2a", 0, 0, 0.6422], ["As", "2b", 0.5, 0, 0.5708], ["As", "2b", 0.5, 0, 0.8518]]}}, "notes_on_the_results": {"notes": ["Through its 10 As, Ba shares faces with 4 Ba, 2 Sr and 5 Pd, edges with 8 Sr, and corners with 4 Ba and 6 Pd. Through its 10 As, Sr shares faces with 2 Ba, 4 Sr and 5 Pd, edges with 8 Ba, and corners with 4 Sr and 6 Pd. Through its 5 As, Pd1 shares faces with 1 Ba and 4 Sr, edges with 4 Pd, and corners with 6 Ba and 4 Pd (Pd–As–Pd 128 to 131°). Through its 5 As, Pd2 shares faces with 4 Ba and 1 Sr, edges with 4 Pd, and corners with 6 Sr and 4 Pd (Pd–As–Pd 127 to 129°).", "The formation energy is relative to bcc Ba, fcc Sr (ferromagnetic in r²SCAN, unlike the real metal; the moments lower that metal by about 8 meV per Sr atom), fcc Pd (ferromagnetic in r²SCAN, unlike the real metal; the moments lower that metal by about 10 meV per Pd atom) and black As (not its usual form).", "No moments survive from a start with parallel spins.", "Its electrons could fill whole bands, but these overlap the next by at least 1.38 eV."]}, "run_times": {"relaxation_and_ground_state": ["The learned potential PET-MAD, first guess at the structure, which DFT may not use (8 atoms): 18 s on 4 vCPUs (Intel Xeon).", "r²SCAN single point, 4 runs (8 atoms): from 14 s (160 k-points, light settings) to 42 s (512 k-points) on 4 vCPUs (AMD EPYC), summing to 1.8 min.", "r²SCAN relaxation (8 atoms, 224 k-points, 5 steps): 13 s on 16 vCPUs (AMD EPYC).", "r²SCAN single point with band energies (8 atoms, 280 k-points, bands at 220 k-points): 20 s on 16 vCPUs (AMD EPYC).", "Together these used 17 vCPU-minutes."]}}